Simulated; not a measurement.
{"formula": "Ba4AlP4", "space_group": "P4_2/nmc", "property": "plasma frequency and Fermi velocity", "method": {"name": "r²SCAN+rVV10", "program": "The DFT code and BoltzTraP2 26.3.1", "known_error": "In our tests on 28 metals, its plasma frequencies missed the measured ones by 13% in the median and were mostly too high, most of all in the magnets Fe and FeSn, at 1.7 and 2.6 times the measured."}, "notes": ["BoltzTraP2 interpolated the bands from 640 irreducible k-points. The sums over the Fermi surface are at 300 K, without spin–orbit coupling. The plasma frequency is Drude's, unscreened. All electrons are taken to have one mean free path λ, which isn't calculated. Correlations that make electrons heavier are left out.", "These are the figures of the magnetic order that is given, and can change much with that order."], "caution": "The crystal's structure or ground state is in some doubt; see the notes after the results.", "structure": {"origin_choice": 2, "cell": {"a": 9.174, "c": 6.706}, "sites": [["Ba", "8g", 0.25, 0.02, 0.5676], ["Al", "2a", 0.75, 0.25, 0.75], ["P", "8g", 0.25, 0.5287, 0.0561]], "relaxed_in": "r²SCAN+rVV10", "starting_structure": "a calculated one from the Alexandria database"}, "values": {"plasma_frequency_eV": 1.41, "rms_fermi_velocity_1e5_m_per_s": 1.74, "resistivity_times_mean_free_path_1e-16_ohm_m2": 46.1, "lowest_plasma_frequency_eV": 1.38, "highest_plasma_frequency_eV": 1.43, "resistivity_times_mean_free_path_along_best_axis_1e-16_ohm_m2": 45.6, "resistivity_times_mean_free_path_along_worst_axis_1e-16_ohm_m2": 47.0, "spin_polarisation_of_current_percent": -80}, "ground_state": {"method": "r²SCAN+rVV10", "program": "dft", "energy_above_hull_meV_per_atom": 94, "magnetic_order": "ferromagnetic", "kind_of_order_is_decided_in_this_method": false}, "notes_on_the_results": {"notes": ["The plasma frequency is 1.43 eV in the ab plane and 1.38 along c, with a root mean square of 1.41.", "The resistivity times λ is 45.6 × 10⁻¹⁶ Ω m² in the ab plane and 47.0 along c, with a harmonic mean of 46.1.", "The mean plasma frequency is 0.44 eV for the majority spin and 1.34 eV for the minority spin, which add in squares. In these sums the two spins have 0.11 and 0.67 states per eV and atom, with root-mean-square velocities of 1.44 and 1.79 × 10⁵ m/s. With one relaxation time, the current's spin polarisation is 80%, in favour of the minority spin.", "The remaining notes are on the crystal's structure and ground state.", "The magnetic order is undecided, since the lowest states are too close to rank with confidence. DFT often gives a metal weak moments that the real one lacks, so this one's may not be real."]}, "run_times": {"this_property": ["r²SCAN+rVV10 single point with band energies, 9 runs (18 atoms, 160 k-points, spin-polarised): from 29 s (bands at 24 k-points) to 1.7 min (bands at 640 k-points) on 16 vCPUs (AMD EPYC), summing to 9.6 min.", "BoltzTraP2, band interpolation and Boltzmann transport, 5 runs (18 atoms, 18 bands): from 3 s (24 irreducible k-points) to 7 s (640 irreducible k-points) on 4 vCPUs (AMD EPYC), summing to 20 s.", "Together these used 2.6 vCPU-hours."]}}